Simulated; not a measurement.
{"formula": "Cu2BeSiTe4", "space_group": "I-42m", "property": "point defect", "of": {"defect": "Cu vacancy"}, "method": {"name": "DD-RSH-CAM supercell at one k-point, with the atoms held where r²SCAN+rVV10 left them after a search in PBEsol, and corrected for its size", "program": "VASP 6.6.1, with our DFT code for the band gap and the permittivities, and pydefect 0.10.1 for the correction", "known_error": "This sort of defect wasn't checked systematically, but donors' levels deeper than 0.1 eV were 0.4 eV from measured ones on average, and anion vacancies' 0.2 eV."}, "notes": ["Charges from +1 to −1 were calculated, in a supercell of 48 atoms whose images lie 10.9 Å apart. There, at one mean-value k-point, away from Γ, VASP relaxed six defect structures with PBEsol, and then, with r²SCAN+rVV10, the best at each charge that the defect held. A relaxation stops, often at its first step in the second functional, once it is predicted to gain under 4 meV more in the first or 8 meV in the second, and that gain is counted. One that runs out of steps may have up to 50 meV left. The size correction (after Kumagai and Oba) uses a static permittivity of 11.9 to 12.0 by axis.", "A shallow level's depth isn't the hybrid's own, since the model takes its mass and permittivity from the study in r²SCAN.", "The remaining notes are on the crystal's structure and ground state.", "The ground state's two gaps alone don't show whether spin–orbit coupling has inverted the bands.", "r²SCAN+rVV10 puts Cu's and Ag's filled d levels too high, so such a compound's gap is typically 0.6 to 1.1 eV too narrow, and can close.", "With spin–orbit coupling a gap in r²SCAN+rVV10 is usually too narrow, unless the bands are inverted, so it needn't be nearer the real one than the gap without."], "caution": "Some of these results are doubtful; see the notes after them.", "structure": {"cell": {"a": 5.786, "c": 11.838}, "sites": [["Cu", "4d", 0, 0.5, 0.25], ["Be", "2a", 0, 0, 0], ["Si", "2b", 0, 0, 0.5], ["Te", "8i", 0.244, 0.244, 0.1245]], "relaxed_in": "r²SCAN+rVV10", "starting_structure": "a calculated one, made by putting other elements into a structure from the Materials Project or the Crystallography Open Database and relaxing it with the learned potential PET-OMat"}, "values": {"host_band_gap_eV": 0.94, "stable_charges": [0, -1], "transition_levels": [{"charges": "0/-1", "above_valence_band_eV": 0.04, "below_conduction_band_eV": 0.91, "kind": "shallow acceptor"}]}, "ground_state": {"method": "r²SCAN+rVV10", "program": "our DFT code", "energy_above_hull_meV_per_atom": 33, "magnetic_order": "none"}, "notes_on_the_results": {"notes": ["VASP then ran DD-RSH-CAM on two of the defect's structures and on the perfect cell, with the atoms held. Those are the states that were stable in r²SCAN or might become so, and the hybrid hasn't tested any other charge. The valence-band top is the perfect cell's highest level, moved by r²SCAN's step from its k-point to the true top, and the gap of 0.9 eV is DD-RSH-CAM's by our DFT code. These values leave out spin–orbit coupling, which narrows the ground state's gap by 0.16 eV. DD-RSH-CAM's share of exact exchange falls from 100% at short range to 9% at long range, which is the inverse of the crystal's electronic permittivity, and is half way between at 0.4 Å. In our tests DD-RSH-CAM gives Cu₂O its measured gap, but makes those of CuCl, CuBr and CuI 0.5 to 0.8 eV too wide.", "As the Fermi level rises through the gap, the defect's charge goes from 0 to −1. (0/−1) is shallow: no deeper state of its hole was found, and a hydrogen-like model with a calculated band mass of 0.37 free-electron masses binds it by roughly 0.035 eV. No positive state was found to be stable in the gap.", "Counting from the valence-band top, the study from r²SCAN+rVV10's energies, in HSE06's gap of 0.8 eV, has (0/−1) shallow, about 0.035 eV from the valence-band top by a hydrogen-like model.", "At a charge of −1, its 4 nearest Te (at first 2.53 Å away) move about 0.15 Å inwards.", "In DD-RSH-CAM some of the charge is in a band at a charge of 0, so that state is left out.", "These further numbers aren't settled. A state at a charge of 0 isn't counted, since some of the charge is in a band. If it is counted, then by DD-RSH-CAM's own states, at 0 and −1, (0/−1) lies 0.00 eV inside the valence band. The energy of so spread a hole depends on the cell. At its one k-point, the perfect crystal's highest filled level lies 0.36 eV below the valence-band top, and the hole gains up to 0.16 eV by exchange with itself."]}, "run_times": {"this_property": ["Our DFT code, r²SCAN DFPT permittivity and Born charges with their ground state (8 atoms, 200 k-points, further k-points of its own for the field's response): 3.0 min on 4 vCPUs (Intel Xeon 6975P-C).", "Our DFT code, RPA@r²SCAN dielectric matrix at one q-point with its ground state (8 atoms, 4 k-points, 827 empty bands, 150 eV screening cutoff): 19 s on 16 vCPUs (AMD EPYC).", "Our DFT code, DD-RSH-CAM single point, 2 runs (8 atoms, 75 k-points): 39 to 50 s each on 16 vCPUs (AMD EPYC).", "Our DFT code, DD-RSH-CAM's screened stand-in single point with band energies (8 atoms, 75 k-points, bands at 3 k-points): 1.7 min on 16 vCPUs (AMD EPYC).", "Our DFT code, r²SCAN single point, 2 runs (8 atoms): 6 s (75 k-points) and 17 s (200 k-points) on 4 vCPUs.", "Our DFT code, r²SCAN single point with band energies, 3 runs (8 atoms): from 8 s (5×5×5 k-mesh, bands at 4 k-points) to 18 s (147 k-points, bands at 71 k-points) on 4 vCPUs, summing to 35 s.", "Our DFT code, HSE06 single point with band energies (8 atoms, 75 k-points, bands at 3 k-points): 89 s on 16 vCPUs (AMD EPYC).", "Our DFT code, HSE06 single point (8 atoms, 75 k-points): 22 s on 16 vCPUs (AMD EPYC).", "Our DFT code, r²SCAN DFPT Γ-point phonons, permittivity and Born charges with their ground state (8 atoms, 200 k-points, further k-points of its own for the field's response): 2.7 min on 4 vCPUs (AMD EPYC 9R45).", "pydefect, finite-size charge corrections, 6 runs: 2 to 3 s each on 4 vCPUs (AMD EPYC), summing to 14 s.", "Its runs, timed or not, include those on the perfect crystal, and the semilocal search for the defect's structures."]}}